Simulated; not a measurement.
{"material": "amorphous Ge₀.₆B₀.₄O₁.₈ on GaN", "family": "amorphous insulators on GaN and silicon carbide", "design": {"channel": "GaN", "host": "Ge", "guest": "B", "share": 0.4, "nitrogen": 0}, "what": "one cell of amorphous Ge₀.₆B₀.₄O₁.₈", "formula": "B18Ge27O81", "method": "Quenched from the melt with the learned potential PET-MAD, which also gave the vibrations, and relaxed with its cell in r²SCAN (our DFT code). The gap with vibrations is from one snapshot, so its difference from the gap at rest is noisy. A gap is at Γ. It passes over one filled level for every 20 anions, and up to as many empty ones that are spread over fewer than ten atoms. The optical permittivity is from r²SCAN in VASP.", "check_against_measurements": {"summary": "Barriers for holes were compared with 18 photoemission values from three groups, mostly of simple oxides on GaN. A change of insulator within one group's values was 0.63 eV off, against 1.03 eV for predicting no change, but among the metal oxides alone it was hardly better than predicting no change. Barriers for electrons failed the same check (1.6 eV off, no better than no change), and oxynitrides, the interface's own dipole and the other properties are unchecked.", "properties": {"barrier for holes": {"bar": "missed, with an error in a change of 0.63 eV, where 0.5 was allowed and predicting no change gives 1.03", "least_change_taken_as_resolved": "0.65 eV"}}, "failed": {"barrier for electrons": "an error in a change of 1.63 eV, against a bar of 0.50 and 1.60 for predicting no change"}}, "known_limit": "Against 12 measured cases on GaN and SiC, ten of this method's conduction edges were within about 0.8 eV, as often high as low. MgO's was about 3 eV too low, and that of an oxide of Al and Ti 1.5 eV too high. So a change in the barrier for electrons between insulators was no better than predicting none.", "caveats": ["By our own rule, a cell is partly crystallised if its cations' strongest Bragg peak is over half a perfect crystal's. Glassy ones have 0.15 to 0.4 of it, and some lie between.", "The hybrid's gaps of these glasses can miss those of real films by about 2 eV either way. Silica's is 9.9 eV against a measured 8.9 (Afanas'ev and Stesmans, 2000), and MgO's barriers on GaN are 2.3 eV for holes and 0.1 for electrons, against a measured 1.2 and 2.8 (Supardan and colleagues, 2019)."], "quench_ps": 14.7, "partly_crystallised": false, "density_g_cm3": 3.138, "optical_permittivity_zz": 2.426, "gap_ev": {"r2scan": 4.559, "hse06": 5.809, "dielectric_dependent_pbe0": 8.338, "dielectric_dependent_pbe0_with_vibrations": 7.758}, "cations": {"B": {"anions_around": 3.0, "median_bond_angstrom": 1.368}, "Ge": {"anions_around": 4.0, "median_bond_angstrom": 1.747}}, "largest_force_left_ev_angstrom": 0.049, "structure_from_learned_potential": {"lattice_angstrom": [[12.241, 0.0, 0.0], [0.0, 12.241, 0.0], [0.0, 0.0, 12.241]], "sites_fractional": [["O", 0.026, 0.8405, 0.0967], ["O", 0.4744, 0.8037, 0.674], ["O", 0.5613, 0.0019, 0.7699], ["O", 0.7948, 0.9441, 0.6479], ["O", 0.0953, 0.2897, 0.7143], ["O", 0.8102, 0.3216, 0.5424], ["O", 0.8035, 0.7751, 0.4791], ["Ge", 0.0111, 0.699, 0.1002], ["O", 0.7533, 0.6005, 0.2537], ["O", 0.9013, 0.9546, 0.8129], ["O", 0.5465, 0.8274, 0.4582], ["O", 0.179, 0.8569, 0.9333], ["O", 0.5708, 0.5728, 0.8183], ["O", 0.4799, 0.3736, 0.6469], ["Ge", 0.6168, 0.1599, 0.4524], ["O", 0.6279, 0.8017, 0.8546], ["Ge", 0.5693, 0.3875, 0.3432], ["Ge", 0.4323, 0.8334, 0.5424], ["O", 0.0851, 0.647, 0.211], ["Ge", 0.97, 0.2239, 0.7185], ["O", 0.1929, 0.047, 0.5717], ["Ge", 0.2967, 0.0545, 0.4739], ["Ge", 0.6891, 0.5487, 0.7347], ["B", 0.2657, 0.6128, 0.7602], ["Ge", 0.7585, 0.6073, 0.1108], ["O", 0.9281, 0.4524, 0.4033], ["B", 0.3667, 0.3445, 0.9407], ["O", 0.9845, 0.0883, 0.186], ["O", 0.8021, 0.3221, 0.949], ["B", 0.8578, 0.8961, 0.7279], ["B", 0.0804, 0.859, 0.5302], ["B", 0.8835, 0.8425, 0.4415], ["O", 0.2564, 0.9578, 0.7358], ["O", 0.0229, 0.6542, 0.3957], ["Ge", 0.7723, 0.1894, 0.9942], ["O", 0.1853, 0.5502, 0.8091], ["B", 0.1869, 0.9642, 0.6491], ["O", 0.6827, 0.8785, 0.2997], ["O", 0.6917, 0.6496, 0.6321], ["O", 0.2108, 0.6789, 0.3557], ["Ge", 0.9203, 0.3171, 0.4473], ["O", 0.871, 0.6887, 0.091], ["B", 0.1056, 0.6606, 0.3194], ["O", 0.542, 0.0602, 0.3826], ["Ge", 0.3562, 0.4148, 0.705], ["O", 0.6507, 0.6737, 0.0413], ["B", 0.3649, 0.5305, 0.0488], ["O", 0.9742, 0.8574, 0.5042], ["O", 0.3467, 0.5582, 0.7054], ["O", 0.4185, 0.2322, 0.2452], ["Ge", 0.144, 0.9101, 0.0605], ["Ge", 0.3488, 0.2024, 0.1226], ["O", 0.8709, 0.9031, 0.349], ["B", 0.804, 0.3616, 0.6479], ["B", 0.1794, 0.3232, 0.2327], ["O", 0.6567, 0.4939, 0.3835], ["O", 0.2633, 0.7241, 0.7611], ["O", 0.3903, 0.4308, 0.0076], ["O", 0.5283, 0.4264, 0.209], ["Ge", 0.1601, 0.546, 0.9487], ["O", 0.2293, 0.3422, 0.3304], ["O", 0.0985, 0.499, 0.5632], ["B", 0.7754, 0.9401, 0.304], ["Ge", 0.1278, 0.3619, 0.5937], ["O", 0.5613, 0.6107, 0.2585], ["O", 0.3743, 0.242, 0.9881], ["O", 0.9713, 0.1381, 0.8308], ["O", 0.7853, 0.215, 0.1342], ["Ge", 0.3551, 0.2831, 0.365], ["B", 0.0395, 0.1182, 0.093], ["O", 0.0839, 0.3752, 0.209], ["O", 0.742, 0.4773, 0.0498], ["O", 0.7351, 0.0911, 0.4927], ["O", 0.5624, 0.2104, 0.5736], ["O", 0.1619, 0.8338, 0.4581], ["Ge", 0.3315, 0.9676, 0.223], ["O", 0.3396, 0.3531, 0.8334], ["O", 0.2772, 0.5914, 0.017], ["B", 0.8232, 0.4067, 0.0208], ["O", 0.2643, 0.0246, 0.3373], ["Ge", 0.0436, 0.3528, 0.0721], ["O", 0.1138, 0.0496, 0.0458], ["O", 0.1071, 0.8874, 0.6357], ["Ge", 0.795, 0.0833, 0.6207], ["O", 0.2687, 0.3619, 0.6036], ["O", 0.3554, 0.061, 0.117], ["O", 0.136, 0.4082, 0.9791], ["Ge", 0.8614, 0.1454, 0.2332], ["O", 0.4283, 0.5757, 0.1279], ["Ge", 0.5181, 0.8686, 0.794], ["O", 0.334, 0.7436, 0.4899], ["O", 0.4052, 0.8651, 0.8821], ["B", 0.2361, 0.7517, 0.4368], ["O", 0.8445, 0.0701, 0.9572], ["O", 0.7135, 0.4221, 0.6763], ["Ge", 0.6143, 0.1275, 0.8077], ["O", 0.8726, 0.7863, 0.7175], ["O", 0.2407, 0.8776, 0.1609], ["O", 0.2171, 0.2533, 0.153], ["O", 0.0547, 0.6329, 0.982], ["O", 0.4488, 0.8961, 0.259], ["O", 0.0521, 0.2848, 0.4972], ["O", 0.4452, 0.3811, 0.4144], ["O", 0.7719, 0.6073, 0.8412], ["Ge", 0.6511, 0.6674, 0.8993], ["B", 0.5045, 0.5362, 0.1972], ["O", 0.9277, 0.1358, 0.6116], ["Ge", 0.9886, 0.551, 0.4869], ["B", 0.6579, 0.5721, 0.3027], ["O", 0.924, 0.4287, 0.0634], ["B", 0.5236, 0.2716, 0.6589], ["O", 0.5273, 0.2304, 0.7633], ["O", 0.3948, 0.9707, 0.5326], ["O", 0.641, 0.1538, 0.9458], ["Ge", 0.5566, 0.92, 0.35], ["O", 0.7386, 0.1476, 0.7362], ["O", 0.8807, 0.3372, 0.7245], ["O", 0.0175, 0.2167, 0.043], ["O", 0.9057, 0.5987, 0.5914], ["Ge", 0.2734, 0.849, 0.8291], ["B", 0.9041, 0.0547, 0.8633], ["O", 0.641, 0.265, 0.3585], ["O", 0.769, 0.0426, 0.2626], ["Ge", 0.8181, 0.711, 0.6065], ["O", 0.8886, 0.2288, 0.3434], ["O", 0.3412, 0.1892, 0.4702]]}, "structure_after_r2scan": {"lattice_angstrom": [[12.975, 0.003, -0.52], [0.003, 11.931, -0.584], [-0.52, -0.584, 11.846]], "sites_fractional": [["O", 0.0297, 0.8375, 0.0466], ["O", 0.4731, 0.797, 0.6683], ["O", 0.5445, 0.0129, 0.7607], ["O", 0.8141, 0.9409, 0.6413], ["O", 0.0879, 0.3028, 0.7244], ["O", 0.8182, 0.3295, 0.5472], ["O", 0.8184, 0.77, 0.4605], ["Ge", 0.0073, 0.7061, 0.0909], ["O", 0.757, 0.6069, 0.2596], ["O", 0.9357, 0.9712, 0.8053], ["O", 0.5371, 0.8202, 0.4486], ["O", 0.1833, 0.9131, 0.9104], ["O", 0.5924, 0.6017, 0.8017], ["O", 0.4604, 0.3691, 0.6494], ["Ge", 0.6147, 0.1598, 0.451], ["O", 0.6124, 0.8357, 0.8793], ["Ge", 0.5722, 0.386, 0.3405], ["Ge", 0.4334, 0.833, 0.5332], ["O", 0.0896, 0.6864, 0.2105], ["Ge", 0.9683, 0.2425, 0.7366], ["O", 0.2143, 0.0639, 0.567], ["Ge", 0.3145, 0.062, 0.4778], ["Ge", 0.7085, 0.5824, 0.7317], ["B", 0.2555, 0.5969, 0.7872], ["Ge", 0.7693, 0.6261, 0.1173], ["O", 0.9235, 0.4091, 0.3818], ["B", 0.358, 0.3281, 0.9391], ["O", 0.9614, 0.0535, 0.1841], ["O", 0.8174, 0.3186, 0.9603], ["B", 0.889, 0.9024, 0.7177], ["B", 0.0798, 0.8683, 0.5049], ["B", 0.8865, 0.834, 0.4146], ["O", 0.2572, 0.9299, 0.7007], ["O", 0.007, 0.6094, 0.3559], ["Ge", 0.7804, 0.1895, 0.0001], ["O", 0.1826, 0.5262, 0.8235], ["B", 0.1874, 0.9765, 0.6268], ["O", 0.6685, 0.8634, 0.299], ["O", 0.7178, 0.6699, 0.6225], ["O", 0.1881, 0.6509, 0.3773], ["Ge", 0.9141, 0.289, 0.4533], ["O", 0.8779, 0.7091, 0.1157], ["B", 0.0936, 0.6477, 0.3144], ["O", 0.5358, 0.0541, 0.3774], ["Ge", 0.3464, 0.3979, 0.714], ["O", 0.6651, 0.6978, 0.0523], ["B", 0.3392, 0.5225, 0.0658], ["O", 0.9903, 0.8347, 0.4468], ["O", 0.3384, 0.5456, 0.7403], ["O", 0.4179, 0.2267, 0.2583], ["Ge", 0.1412, 0.9165, 0.0459], ["Ge", 0.343, 0.1997, 0.1288], ["O", 0.8526, 0.8987, 0.3307], ["B", 0.8141, 0.3793, 0.6561], ["B", 0.2, 0.344, 0.2447], ["O", 0.6658, 0.493, 0.3715], ["O", 0.2415, 0.7104, 0.7956], ["O", 0.3636, 0.4343, 0.9919], ["O", 0.5133, 0.4165, 0.2059], ["Ge", 0.1409, 0.5227, 0.9588], ["O", 0.2516, 0.3566, 0.35], ["O", 0.0899, 0.4877, 0.5545], ["B", 0.7547, 0.9247, 0.2876], ["Ge", 0.1192, 0.3533, 0.5963], ["O", 0.5746, 0.6054, 0.2398], ["O", 0.3749, 0.2351, 0.9978], ["O", 0.9737, 0.168, 0.8551], ["O", 0.7882, 0.2108, 0.1473], ["Ge", 0.3708, 0.2939, 0.3831], ["B", 0.0252, 0.1093, 0.1218], ["O", 0.1122, 0.4049, 0.2248], ["O", 0.7607, 0.4939, 0.0383], ["O", 0.7228, 0.0818, 0.4935], ["O", 0.5743, 0.2252, 0.5765], ["O", 0.1756, 0.8358, 0.4694], ["Ge", 0.3304, 0.9589, 0.2133], ["O", 0.3387, 0.3116, 0.8241], ["O", 0.2429, 0.5692, 0.0593], ["B", 0.8365, 0.4148, 0.0325], ["O", 0.2755, 0.0204, 0.3351], ["Ge", 0.0407, 0.3562, 0.0961], ["O", 0.1067, 0.0583, 0.0736], ["O", 0.0859, 0.9373, 0.6041], ["Ge", 0.7935, 0.0824, 0.6238], ["O", 0.2525, 0.351, 0.6051], ["O", 0.3387, 0.0541, 0.1106], ["O", 0.1044, 0.3843, 0.977], ["Ge", 0.847, 0.1131, 0.2314], ["O", 0.4122, 0.5713, 0.1437], ["Ge", 0.507, 0.8811, 0.7953], ["O", 0.3364, 0.7407, 0.4704], ["O", 0.3988, 0.8781, 0.8745], ["B", 0.2329, 0.7424, 0.4384], ["O", 0.8545, 0.0731, 0.9528], ["O", 0.7297, 0.4448, 0.6797], ["Ge", 0.6174, 0.1332, 0.8049], ["O", 0.9126, 0.791, 0.6983], ["O", 0.2352, 0.8679, 0.1437], ["O", 0.2271, 0.2718, 0.1542], ["O", 0.0346, 0.6081, 0.9785], ["O", 0.4432, 0.8832, 0.239], ["O", 0.0441, 0.2605, 0.4981], ["O", 0.4675, 0.3942, 0.4259], ["O", 0.7784, 0.6595, 0.8523], ["Ge", 0.6579, 0.7025, 0.9061], ["B", 0.4996, 0.53, 0.1953], ["O", 0.9151, 0.1459, 0.6238], ["Ge", 0.9849, 0.5245, 0.4618], ["B", 0.6661, 0.5701, 0.2927], ["O", 0.9282, 0.437, 0.0964], ["B", 0.5247, 0.2802, 0.6632], ["O", 0.5426, 0.2476, 0.7706], ["O", 0.4076, 0.9768, 0.5376], ["O", 0.653, 0.1536, 0.9501], ["Ge", 0.5489, 0.9081, 0.3411], ["O", 0.736, 0.1424, 0.743], ["O", 0.8851, 0.3592, 0.7432], ["O", 0.0026, 0.2198, 0.108], ["O", 0.9061, 0.5837, 0.5634], ["Ge", 0.2704, 0.8539, 0.8202], ["B", 0.9206, 0.0709, 0.8686], ["O", 0.6371, 0.2591, 0.3564], ["O", 0.746, 0.0162, 0.2277], ["Ge", 0.8396, 0.709, 0.5874], ["O", 0.8703, 0.1712, 0.37], ["O", 0.3646, 0.1975, 0.4827]]}, "run_times": ["r²SCAN and HSE06 on the channel's crystal in our DFT code (4 atoms): 11 s on 16 vCPUs (Intel Xeon).", "melt, quench and vibrations of the glass with PET-MAD, 6 runs (126 atoms): 2,141 to 2,274 s each on 4 vCPUs (AMD EPYC).", "r²SCAN relaxation of the glass in our DFT code, 6 runs (126 atoms): 242 to 1,157 s each on 16 vCPUs (AMD EPYC, Intel Xeon).", "levels of the glass in our DFT code, once with HSE06 and twice with dielectric-dependent PBE0, 6 runs (126 atoms): 483 to 1,275 s each on 16 vCPUs (AMD EPYC, Intel Xeon).", "melt and quench of the insulator on the channel with PET-MAD, 10 runs (303 atoms): 736 to 1,977 s each on 16 vCPUs (AMD EPYC, Intel Xeon).", "r²SCAN relaxation of the stack in our DFT code, 10 runs (393 atoms): 445 to 1,421 s each on 16 vCPUs (AMD EPYC, Intel Xeon)."]}